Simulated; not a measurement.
{"formula": "SrPt2GaSi", "space_group": "P4/nmm", "property": "electric field gradients and quadrupole couplings", "method": {"name": "r²SCAN", "program": "dft", "known_error": "These runs use's own PAW data, which differ from the ground state's."}, "notes": ["The gradients are for atoms at rest. Vzz is the tensor's principal value of largest size. A coupling is the size of eQVzz/h, for the isotope's tabulated quadrupole moment Q (Stone, IAEA, INDC(NDS)-0833, 2021). A site's number counts its element's sites in the structure's order.", "Spin–orbit coupling is left out, which can move the gradients at and beside Pt. In our tests it moved some heavy elements' by next to nothing, and Bi's in Bi₂Se₃ by over half."], "caution": "Some of these results are doubtful; see the notes after them.", "values": {"sites": {"Sr": {"Vzz_1e21_V_per_m2": 3.16, "asymmetry": 0.0, "isotope": "87Sr", "quadrupole_coupling_size_MHz": 23.3, "highest_NQR_line_MHz": 3.88}, "Pt1": {"Vzz_1e21_V_per_m2": 12.3, "asymmetry": 0.0, "Vzz_axis": "along c"}, "Pt2": {"Vzz_1e21_V_per_m2": -10.9, "asymmetry": 0.0, "Vzz_axis": "along c (towards a neighbouring Si)"}, "Ga": {"Vzz_1e21_V_per_m2": -2.37, "asymmetry": 0.0, "isotope": "69Ga", "quadrupole_coupling_size_MHz": 9.81, "highest_NQR_line_MHz": 4.9}, "Si": {"Vzz_1e21_V_per_m2": -1.25, "asymmetry": 0.0}}}, "structure": {"origin_choice": 2, "cell": {"a": 4.34, "c": 10.08}, "sites": [["Sr", "2c", 0.25, 0.25, 0.2491], ["Pt", "2a", 0.75, 0.25, 0], ["Pt", "2c", 0.25, 0.25, 0.6407], ["Ga", "2b", 0.75, 0.25, 0.5], ["Si", "2c", 0.25, 0.25, 0.8807]], "relaxed_in": "r²SCAN", "starting_structure": "a calculated one from the Open Quantum Materials Database"}, "ground_state": {"method": "r²SCAN", "program": "dft", "energy_above_hull_meV_per_atom": 0, "magnetic_order": "none"}, "notes_on_the_results": {"notes": ["By Löwdin's projections in the DFT code, Pt1's d orbitals hold 9.01 electrons, and dxy + dx²−y² − (dxz + dyz)/2 − dz² is −0.07, with z along the axis of Vzz; Pt2's d orbitals hold 9.02 electrons, and dxy + dx²−y² − (dxz + dyz)/2 − dz² is +0.06, with z along the axis of Vzz. These counts move charge from anions to cations, so they compare only between sites with like neighbours, and to about 0.03 electron. A positive imbalance makes Vzz more positive, but uneven p orbitals, which aren't counted, often outweigh it.", "The gradient at Pt1 and Pt2 is what is left of large parts that cancel.", "At Sr, Ga and Si, a coarser mesh of k-points may change the gradient by up to a quarter, or by 0.04 × 10²¹ V/m² where it is small.", "We haven't compared a gradient at Pt1 and Pt2 with measurement, so the known error doesn't cover it."]}, "run_times": {"this_property": ["r²SCAN single point with electric field gradients (10 atoms, 2,048 k-points): 2.2 min on 4 vCPUs (Intel Xeon).", "r²SCAN single point with electric field gradients on a coarser k-mesh as a check (10 atoms, 968 k-points): 22 s on 4 vCPUs (Intel Xeon).", "r²SCAN single point (10 atoms, 486 k-points): 26 s on 4 vCPUs (AMD EPYC).", "Together these used 12 vCPU-minutes."]}}